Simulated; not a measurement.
{"formula": "Zn2Fe3VO8", "space_group": "C2/m", "property": "orbital make-up of the electronic states", "method": {"name": "r²SCAN+U (U = 2.5 eV on Fe and 1 eV on V), with Löwdin's projections of the states", "program": "our DFT code", "known_error": "In our tests on eleven compounds of Cr to Ni, VASP's U, which acts on other orbitals than our DFT code's, gave the d states 1 to 9 points more of the valence edge, in one made the lowest empty state another band's, and moved the d states' centre up by up to 0.4 eV and the anion's p down by up to 0.6 in the five where those were compared, while another choice of orbitals often changes a share by 10 to 60% of itself."}, "notes": ["Our DFT code projects the states on free atoms' orbitals, made orthogonal by Löwdin's method, and our own script averages over energy, so counts and shares are approximate.", "A shell's centre is the mean energy of the middle 80% of its filled states, over all its element's atoms, and its marks are the means around their 10% and 90% points. Its count includes its share of the bonds, so a formally empty shell has one too.", "What a shell has below the lowest energy that is counted, as in the 2s bands of N, O and F, is left out, so its count can be short.", "In our tests against measurement (in arXiv:1505.05245 and arXiv:2007.11150), r²SCAN put the d states of Zn and Cd 1.6 to 3.2 eV too high.", "Energies are from the valence-band top, and states are counted down to −12 eV, or −17 for Zn 3d. A shell may have gaps between its marks, so its centre is a mean and needn't be a level. Weight in a distant band can pull a mark far out, and the centre too.", "The U lowers the filled states of the shell that it acts on and raises the empty ones, so these figures depend on its size.", "The shares of the highest filled and the lowest empty state are means over any states that are degenerate with them. Those within 0.3 eV can differ, since a flatter band nearby can outweigh that state.", "The rest of the states lies in shells that aren't named, such as most elements' outer s, or in no orbital, as between the atoms. Most metals' empty p shells aren't projected on, so their neighbours' counts and shares take in part of that weight.", "The remaining notes are on the crystal's structure and ground state.", "In our tests on oxides, the gap in r²SCAN with a U missed measured ones by 0.5 eV on average, and was about as often too wide as too narrow.", "r²SCAN+U can choose the wrong magnetic order, or give one to a crystal that really has none.", "With a U, an order of the d orbitals can distort a crystal far more than it really does."], "caution": "The crystal's structure or ground state is in some doubt; see the notes after the results.", "structure": {"cell": {"a": 10.323, "b": 5.95, "c": 5.955, "beta": 124.81}, "sites": [["Zn", "4i", 0.3736, 0, 0.1227], ["Fe", "2a", 0, 0, 0], ["Fe", "4f", 0.25, 0.25, 0.5], ["V", "2c", 0, 0, 0.5], ["O", "4i", 0.238, 0, 0.2571], ["O", "4i", 0.2421, 0, 0.7215], ["O", "8j", 0.0087, 0.2288, 0.2628]], "relaxed_in": "r²SCAN+U (U = 2.5 eV on Fe and 1 eV on V)", "starting_structure": "a guess, made by putting other elements into another crystal's structure, and relaxing or resizing it with learned potentials"}, "values": {"filled_shells": {"Zn 3d": {"electrons_per_atom": 9.9, "centre_eV": -5.84, "lower_mark_eV": -6.8, "upper_mark_eV": -3.6}, "Fe 3d": {"electrons_per_atom": 5.7, "centre_eV": -6.94, "lower_mark_eV": -8.3, "upper_mark_eV": -3.1}, "V 3d": {"electrons_per_atom": 3.1, "centre_eV": -2.41, "lower_mark_eV": -6.2, "upper_mark_eV": -0.1}, "O 2p": {"electrons_per_atom": 5.2, "centre_eV": -4.29, "lower_mark_eV": -7.2, "upper_mark_eV": -2.0}}, "shares_within_0.3_eV_of_the_valence_band_top_percent": {"V 3d": 72, "O 2p": 21, "Fe 3d": 4, "Zn 3d": 1, "the rest": 3}, "shares_within_0.3_eV_of_the_conduction_band_bottom_percent": {"Fe 3d": 69, "V 3d": 22, "O 2p": 7, "the rest": 2}, "shares_of_the_highest_filled_state_percent": {"V 3d": 72, "O 2p": 24, "Fe 3d": 2, "the rest": 2}, "shares_of_the_lowest_empty_state_percent": {"Fe 3d": 68, "V 3d": 24, "O 2p": 6, "the rest": 3}}, "ground_state": {"method": "r²SCAN+U", "program": "our DFT code", "energy_above_hull_meV_per_atom": 0, "magnetic_order": "antiferromagnetic", "kind_of_order_is_decided_in_this_method": false}, "notes_on_the_results": {"notes": ["The remaining notes are on the crystal's structure and ground state.", "The crystal's structure is within 0.1 Å of space group R-3m.", "The crystal's relaxation began in space group R-3m with 14 atoms in the primitive cell, and didn't keep that symmetry.", "The magnetic order is undecided, since the lowest states are too close to rank with confidence.", "The gap depends on the order: in r²SCAN+U and on the same k-points, another state, with a net moment of 13.0 μB per formula unit, has a gap that is 0.40 eV narrower.", "The electrons with a U may settle in several states, and this is the lowest that a search found in this cell."]}, "run_times": {"this_property": ["Our DFT code, r²SCAN+U single point with density of states (28 atoms, 6×6×6 k-mesh, 12×12×12 k-mesh for the density of states, spin-polarised): 12 min on 16 vCPUs (AMD EPYC)."]}}